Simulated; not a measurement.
{"formula": "Zr6C4Sb", "space_group": "Cmcm", "property": "optical response and colour of a metal", "method": {"name": "r²SCAN", "program": "dft", "known_error": "In our tests on 21 metals, its reflectance near 633 nm missed the measured one by 4 percentage points in the median, but by 19 to 28 in copper, TiN and AuAl₂, and in an earlier test by 38 in VN."}, "notes": ["The spectrum is that of independent particles, without local fields or spin–orbit coupling. The free electrons' damping isn't calculated, but taken as 0.1 eV. The transitions between bands are smeared by 0.1 eV, and their lifetimes, which would smooth peaks and dips, are left out.", "A reflectance is a flat surface's at normal incidence, and the colour is that of its mirror reflection in daylight. They and ε are means over polarisations. The film is free-standing and has that mean ε, and the sunlight is AM1.5G. The sphere is far smaller than the wavelength, and a value for a range is a mean over photon energy.", "The lowest plasmon is taken as the first energy at which ε₁ rises through zero with an ε₂ under 2, or under 5 if that zero is sharp. The strongest peak of energy loss can lie far higher. Over 8 eV ε₁ often grazes zero, so the plasmon can be many eV wide, and another zero could have counted. Its energy hasn't been tested against measurement."], "structure": {"cell": {"a": 3.461, "b": 11.256, "c": 17.82}, "sites": [["Zr", "4a", 0, 0, 0], ["Zr", "4c", 0, 0.1376, 0.25], ["Zr", "8f", 0, 0.2748, 0.5764], ["Zr", "8f", 0, 0.4643, 0.1458], ["C", "8f", 0, 0.0898, 0.1214], ["C", "8f", 0, 0.3604, 0.0389], ["Sb", "4c", 0, 0.8369, 0.25]], "relaxed_in": "r²SCAN", "starting_structure": "a calculated one from the Alexandria database"}, "values": {"unscreened_plasma_energy_of_free_electrons_eV": 2.55, "least_unscreened_plasma_energy_over_polarisations_eV": 1.68, "polarisation_of_plasmon_and_onset": "along a", "lowest_plasmon_eV": 19.0, "interband_onset_eV": null, "reflectance_percent": {"450 nm": 44, "550 nm": 45, "633 nm": 43, "650 nm": 43}, "permittivity_at_633_nm": {"ε1": 7.0, "ε2": 15}, "interband_ε2": {"0.5 eV": 52, "0.75 eV": 37, "1 eV": 27, "1.25 eV": 20, "1.5 eV": 17, "2 eV": 15, "3 eV": 14, "5 eV": 9.5}, "colour_CIELAB": {"L*": 72, "a*": -1, "b*": 1, "C*": 1}, "sunlight_absorbed_by_an_opaque_piece_percent": 51, "daylight_through_a_10_nm_film_percent": 29, "width_of_hyperbolic_range_eV": 0.0, "absorption_of_a_small_sphere_in_water_um2_per_um3": {"400 to 700 nm": 13, "700 to 1350 nm": 6.6}, "mean_interband_ε2_from_800_to_2500_nm": 29}, "ground_state": {"method": "r²SCAN", "program": "dft", "energy_above_hull_meV_per_atom": 10, "magnetic_order": "none"}, "notes_on_the_results": {"notes": ["The free electrons' plasma energy is 2.55 eV (3.0 along a, 2.7 along b and 1.7 along c). The plasmon is given for light polarised along a, where the crystal conducts best. That polarisation's ε₁ first rises through zero at 1.31 eV, but with an ε₂ of 20 that is too damped to count as a plasmon. The lowest zero that is sharp, or has little loss, is the plasmon at 19.00 eV.", "For light polarised along a, the ε₂ of the transitions between bands is already over 1 at 0.3 eV, the lowest energy that is looked at, so no onset is given. A clear window, in which it stays under 1 just above the plasmon, is looked for only where the plasmon lies under 5 eV.", "At 633 nm, depending on the polarisation, it reflects 41% along a, 45% along b and 43% along c, a contrast of 4 points.", "The absorption of a small sphere of it in water has no strong, clear peak between 0.5 and 5 eV, but rises to 46 μm² per μm³ by 5 eV. The sphere's plasmon needs ε₁ near −3.5 and a small ε₂.", "From 0.3 eV, the lowest energy that is looked at, to 1.30 eV, ε₁ is negative for one polarisation and positive for another, and that is the widest of several such stretches. But to count as hyperbolic it has to be larger in size than ε₂ in both, and no such range is 0.05 eV wide. Within that stretch it comes nearest at 0.30 eV, where ε is −48 + 99i along a, −19 + 82i along b and 22 + 77i along c."]}, "run_times": {"this_property": ["r²SCAN single point with independent-particle optics (22 atoms, 216 k-points, 108-point k-mesh for the optics, 269 bands, k·p interpolation between the k-points): 82 s on 16 vCPUs (AMD EPYC)."]}}